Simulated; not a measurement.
{"formula": "Sc4Pt2Ga5", "space_group": "P2/m", "property": "relaxed structure and formation energy", "method": {"name": "r²SCAN", "program": "dft", "known_error": "On alloys and other crystals with few anions or none in our tests, it missed measured formation enthalpies by 0.05 eV per atom and volumes by 1.5% on average. Its competing phases and elements may have used any of our builds. Put on one zero, their energies agreed within 0.13 meV per atom in nine of ten, but about one magnetic run in fifty ended in another state."}, "notes": ["The values with spin–orbit coupling rest on a further run, with no atom moved. All the others leave it out.", "The hull is built from a list of measured and predicted phases of these elements, in the same method. Most of those were relaxed by a learned potential and then loosely by DFT, which in a few left the potential's cell as it was.", "In our tests the cohesive energies of 22 transition metals missed by 0.4 eV per atom on average, and a compound carries its elements' errors in proportion.", "The states at the Fermi level are averaged over about 0.1 eV.", "A label such as Sc1 counts that element's sites, in the structure's order.", "The formation energy is relative to hcp Sc (ferromagnetic in r²SCAN, unlike the real metal; the moments lower that metal by about 40 meV per Sc atom), fcc Pt and α-Ga.", "Our list of phases has no other structure of this formula, so none was compared."], "values": {"formation_energy_eV_per_atom": -0.824, "energy_above_hull_meV_per_atom": 133, "cohesive_energy_eV_per_atom": 4.61, "band_gap_eV": 0.0, "states_at_fermi_level_per_eV_per_atom": 0.49, "unenhanced_sommerfeld_coefficient_mJ_per_K2_per_mol_of_atoms": 1.15, "density_g_per_cm3": 7.59, "volume_Å3_per_atom": 18.26, "magnetic_order": "none", "formation_energy_with_spin_orbit_eV_per_atom": -0.818, "band_gap_with_spin_orbit_eV": 0.0, "states_at_fermi_level_with_spin_orbit_per_eV_per_atom": 0.48, "dimensions_of_bonding": 3, "is_polar": false, "nearest_neighbours_Å": {"Pt–Ga": 2.62, "Ga–Ga": 2.65, "Sc–Pt": 2.7}, "neighbours": {"Sc1": "4 Pt (2 at 2.80 and 2 at 2.82 Å), 6 Ga (2 at 2.98, 2 at 3.05 and 2 at 3.06 Å) and 3 Sc (2 at 3.23 and 1 at 3.52 Å)", "Sc2": "2 Pt at 2.70 Å, 8 Ga at 2.93 to 3.07 Å and 3 Sc (2 at 3.23 and 1 at 3.33 Å)", "Pt": "2 Ga at 2.62 Å, 6 Sc (2 at 2.70, 2 at 2.80 and 2 at 2.82 Å) and 3 Pt (1 at 2.76 and 2 at 3.23 Å)", "Ga1": "6 Ga (2 at 2.65, 2 at 2.73 and 2 at 3.23 Å) and 4 Sc at 2.93 Å", "Ga2": "1 Pt at 2.62 Å, 4 Ga (2 at 2.73 and 2 at 3.23 Å) and 6 Sc (2 at 2.98, 2 at 3.05 and 2 at 3.07 Å)", "Ga3": "1 Pt at 2.62 Å, 4 Ga (1 at 2.65, 1 at 2.73 and 2 at 3.23 Å) and 6 Sc (2 at 2.96, 2 at 2.98 and 2 at 3.06 Å)"}, "lowest_mixture_of_other_formulas": [{"formula": "Sc3PtGa5", "space_group": "P-62m", "share_of_atoms": 0.614, "formation_energy_eV_per_atom": -0.868, "structure_is_by_analogy": true}, {"formula": "ScPtGa", "space_group": "Pnma", "share_of_atoms": 0.204, "formation_energy_eV_per_atom": -1.152, "structure_is_from": "the Materials Project"}, {"formula": "Sc2PtGa", "space_group": "P2_1/m", "share_of_atoms": 0.182, "formation_energy_eV_per_atom": -1.037, "structure_is_by_analogy": true}], "energy_above_that_mixture_meV_per_atom": 133}, "structure": {"cell": {"a": 6.898, "b": 3.227, "c": 9.048, "beta": 94.12}, "sites": [["Sc", "2m", 0.2495, 0, 0.5563], ["Sc", "2m", 0.3288, 0, 0.1209], ["Pt", "2n", 0.4287, 0.5, 0.3535], ["Ga", "1b", 0, 0.5, 0], ["Ga", "2n", 0.0504, 0.5, 0.3025], ["Ga", "2n", 0.3108, 0.5, 0.8435]], "relaxed_in": "r²SCAN", "before_relaxation": {"source": "a guess, made by putting other elements into a known structure and scaling its cell", "space_group": "P2/m", "cell": {"a": 7.235, "b": 3.182, "c": 8.986, "beta": 94.09}, "sites": [["Sc", "2m", 0.2899, 0, 0.5658], ["Sc", "2m", 0.3092, 0, 0.1457], ["Pt", "2n", 0.4206, 0.5, 0.3603], ["Ga", "1b", 0, 0.5, 0], ["Ga", "2n", 0.0381, 0.5, 0.3308], ["Ga", "2n", 0.3446, 0.5, 0.8624]]}}, "notes_on_the_results": {"notes": ["DFT reaches this structure both by itself and after a learned potential has taken the relaxation's first steps. No distortion of lower symmetry was looked for, except any that an order of spins or orbitals brings, so the crystal may be unstable against one.", "No lower state came from starting with parallel or opposed spins."]}, "run_times": {"relaxation_and_ground_state": ["The learned potential PET-MAD, first guess at the structure, which DFT may not use (11 atoms): 13 s on 4 vCPUs (Intel Xeon).", "r²SCAN single point, 4 runs (11 atoms): from 19 s (48 k-points, spin-polarised) to 25 s (200 k-points, light settings) on 4 vCPUs (Intel Xeon), summing to 91 s.", "r²SCAN single point, 9 runs: from 6 s to 21 s (both of those: 11 atoms, 160 k-points, spin-polarised, light settings) on 16 vCPUs, summing to 1.9 min.", "r²SCAN relaxation, 2 runs (11 atoms): 15 s (192 k-points, 5 steps) and 22 s (72 k-points, 6 steps) on 16 vCPUs (Intel Xeon).", "r²SCAN single point with band energies (11 atoms, 216 k-points, bands at 324 k-points): 13 s on 16 vCPUs (AMD EPYC).", "r²SCAN single point with density of states (11 atoms, 108 k-points, 864-point k-mesh for the density of states): 10 s on 16 vCPUs (AMD EPYC).", "r²SCAN+SOC single point with density of states (11 atoms, 108 k-points, 864-point k-mesh for the density of states): 30 s on 16 vCPUs (AMD EPYC).", "Together these used 61 vCPU-minutes."]}}